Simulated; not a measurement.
{"formula": "BaInGaF6", "space_group": "P3m1", "property": "effective masses", "method": {"name": "r²SCAN without spin–orbit coupling or phonons, as the bare bands' conductivity masses, averaged over each edge's carriers at 300 K", "program": "The DFT code and BoltzTraP2 26.3.1", "known_error": "In our tests against HSE06 with spin–orbit coupling, r²SCAN's mean masses were 8% off for the electrons of 12 semiconductors and 13% off for the holes of nine, which were mostly too light."}, "notes": ["A carrier's mass is the harmonic mean over directions.", "The distance to the next band is the least at one k-point, among the states within 0.1 eV of the edge.", "The remaining notes are on the crystal's structure and ground state.", "The gap of a halide in r²SCAN is typically 25 to 35% too narrow, by our tests."], "caution": "Some of these results are doubtful; see the notes after them.", "values": {"electron_mass_mₑ": 0.79, "electron_masses_by_direction_mₑ": {"in the ab plane": 0.75, "along c": 0.9}, "electron_density_of_states_mass_mₑ": 1.5, "effective_density_of_conduction_states_at_300_K_per_cm3": 4.6e+19, "conduction_bottom_at": "A", "distance_to_the_next_conduction_band_eV": 1.28, "hole_mass_mₑ": 2.2, "hole_masses_by_direction_mₑ": {"in the ab plane": 1.8, "along c": 4.2}, "hole_density_of_states_mass_mₑ": 3.9, "effective_density_of_valence_states_at_300_K_per_cm3": 1.9e+20, "valence_top_at": "H", "distance_to_the_next_valence_band_eV": "over 3"}, "structure": {"cell": {"a": 5.736, "c": 4.709}, "sites": [["Ba", "1a", 0, 0, 0], ["In", "1b", "1/3", "2/3", 0.4682], ["Ga", "1c", "2/3", "1/3", 0.6732], ["F", "3d", 0.5093, 0.4907, 0.9032], ["F", "3d", 0.8302, 0.1698, 0.4653]], "relaxed_in": "r²SCAN", "starting_structure": "a calculated one from the Alexandria database"}, "ground_state": {"method": "r²SCAN", "program": "dft", "energy_above_hull_meV_per_atom": 43, "magnetic_order": "none"}, "notes_on_the_results": {"notes": ["Holes, whose edge lies at H: 1.81 mₑ in the ab plane and 4.22 along c, with a harmonic mean of 2.23. Their density-of-states mass, with all bands and valleys, is 3.90 mₑ. At the edge's own wavevector, the next band lies 3.42 eV lower. Among the states within 0.1 eV of the edge, that vertical distance falls to about 3.27 eV.", "HSE06 puts the conduction bottom at M, so the electrons' masses may differ from these."]}, "run_times": {"this_property": ["r²SCAN single point with band energies (9 atoms, 80 k-points, bands at 56 k-points): 15 s on 4 vCPUs (AMD EPYC).", "r²SCAN single point with band energies, 4 runs (9 atoms, 80 k-points): from 11 s (bands at 251 k-points) to 14 s (bands at 320 k-points) on 16 vCPUs (AMD EPYC), summing to 49 s.", "BoltzTraP2, band interpolation and Boltzmann transport (9 atoms, 2 bands, 539 irreducible k-points): 6 s on 4 vCPUs (AMD EPYC).", "Together these used 14 vCPU-minutes."]}}